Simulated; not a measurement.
{"formula": "Ca2Rh4SnSb3", "space_group": "P-4m2", "property": "plasma frequency and Fermi velocity", "method": {"name": "r²SCAN", "program": "The DFT code and BoltzTraP2 26.3.1", "known_error": "In our tests on 28 metals, its plasma frequencies missed the measured ones by 13% in the median and were mostly too high, most of all in the magnets Fe and FeSn, at 1.7 and 2.6 times the measured."}, "notes": ["BoltzTraP2 interpolated the bands from 654 irreducible k-points. The sums over the Fermi surface are at 300 K, without spin–orbit coupling. The plasma frequency is Drude's, unscreened. All electrons are taken to have one mean free path λ, which isn't calculated. Correlations that make electrons heavier are left out."], "values": {"plasma_frequency_eV": 3.72, "rms_fermi_velocity_1e5_m_per_s": 4.71, "resistivity_times_mean_free_path_1e-16_ohm_m2": 18.0, "lowest_plasma_frequency_eV": 2.5, "highest_plasma_frequency_eV": 4.2, "resistivity_times_mean_free_path_along_best_axis_1e-16_ohm_m2": 13.9, "resistivity_times_mean_free_path_along_worst_axis_1e-16_ohm_m2": 42.5}, "structure": {"cell": {"a": 4.4, "c": 10.888}, "sites": [["Ca", "2g", 0, 0.5, 0.2475], ["Rh", "1a", 0, 0, 0], ["Rh", "1b", 0.5, 0.5, 0], ["Rh", "2g", 0, 0.5, 0.6326], ["Sn", "1c", 0.5, 0.5, 0.5], ["Sb", "1d", 0, 0, 0.5], ["Sb", "2g", 0, 0.5, 0.8677]], "relaxed_in": "r²SCAN", "starting_structure": "a calculated one from the Alexandria database"}, "ground_state": {"method": "r²SCAN", "program": "dft", "energy_above_hull_meV_per_atom": 40, "magnetic_order": "none"}, "notes_on_the_results": {"notes": ["The plasma frequency is 4.20 eV in the ab plane and 2.50 along c, with a root mean square of 3.72. On their own k-mesh, these sums have 0.50 states per eV and atom at the Fermi level.", "The resistivity times λ is 13.9 × 10⁻¹⁶ Ω m² in the ab plane and 42.5 along c, with a harmonic mean of 18.0."]}, "run_times": {"this_property": ["r²SCAN single point with band energies (10 atoms, 256 k-points, bands at 50 k-points): 30 s on 4 vCPUs (AMD EPYC).", "r²SCAN single point with band energies, 6 runs (10 atoms, 256 k-points): from 14 s (bands at 105 k-points) to 37 s (bands at 320 k-points) on 16 vCPUs (AMD EPYC), summing to 2.8 min.", "BoltzTraP2, band interpolation and Boltzmann transport, 4 runs (10 atoms, 8 bands): from 4 s (50 irreducible k-points) to 8 s (654 irreducible k-points) on 4 vCPUs (AMD EPYC), summing to 24 s.", "Together these used 49 vCPU-minutes."]}}